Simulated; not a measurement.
{"fragment": "MoF3", "formula": "MoF3", "face": "tetragonal MoSi₂(112)", "about": "Part of a network of reactions for the thermal atomic layer deposition of MoSi2 on itself. The slab was cut from the crystal at rev-vdW-DF2's lattice (a = 3.215, c = 7.867 Å), and is 8.3 Å thick, with its lowest 57% of atoms held and Si outermost. In rev-vdW-DF2 it had the lowest surface energy of 19 endings of 9 low-index faces that aren't polar, each in its smallest cell, at chemical potentials midway between those of the film's equilibria with its two neighbouring solids. In rev-vdW-DF2's tests of this slab with Cl, CO and an adatom, a finer k-mesh than the energies' moved an energy of adsorption by up to 0.02 eV (1.8%), a wider cell (where the site was the same) by 0.03 eV (2.3%), and more held layers by 0.09 eV (7.4%), where the percentages are of those energies' mean size. Its outer atoms shift off their symmetric places, in patterns that lie within 0.02 eV a cell of one another. The film is taken to be this form of the crystal, though it may grow in another, or be amorphous.", "method": "Plane-wave PAW DFT. rev-vdW-DF2 made the structures and vibrations, from starts that learned potentials proposed, and r²SCAN+rVV10, optB88-vdW and RPBE are single points on those structures. optB88-vdW is close kin to rev-vdW-DF2, so their agreement shows little, and RPBE has no dispersion, so it binds large fragments too weakly. A star marks what is adsorbed. Each fragment is alone in its cell on a clean face, where a film that grows is crowded and rough. Energies are electronic, with no zero-point energy unless they say so. The slab is Mo24Si60, with its lowest 48 atoms held, in a cell of 1.24 nm² by 25 Å, with a dipole correction. Its k-mesh is 2×2 shifted for structures and 3×3 for energies, which are extrapolated from a Gaussian smearing of 0.2 eV. Each energy had a search for lower electronic states. rev-vdW-DF2's also tested for a magnet, and the other methods have spin only where it found one. Free molecules and solids were relaxed in rev-vdW-DF2 too, in cells and meshes of their own, and each method has one cutoff for them and the slab. Atoms count as bonded within 1.22 times the sum of their covalent radii plus 0.1 Å, and hollows of different stacking aren't told apart. Wavenumbers are with the slab held still, so by the reduced mass the stretch of a bond to one of its atoms is too low, by up to about half where that atom is much the lighter.", "search": "The learned potential PET-MAD relaxed 56 starts, which were made by docking it at random sites. It then tried 32 changes to the lowest. Another learned potential relaxed 96 more starts. DFT relaxed 2 of the proposed structures.", "known_errors": ["Against 9 binding energies of H, O and small molecules on Ru, Rh and Ir, derived from measurements, the mean absolute error was 0.33 eV (29% of the mean size) in rev-vdW-DF2, 0.49 (43%) in r²SCAN+rVV10, 0.33 (29%) in optB88-vdW and 0.29 (25%) in RPBE. In rev-vdW-DF2, all of them were too strong. RPBE's error is mostly that of NH₃ and two alkanes, which it binds too weakly or not at all. In rev-vdW-DF2, 7 differences between them of over 0.2 eV (0.61 on average) were 25% off, and 100% had the right sign. So rev-vdW-DF2 missed our pass mark (0.2 eV and 25%, with differences under 50% off and 85% right in sign). Trends between faces are barely tested. No measured case had a halogen, a precursor or a large ligand, or was on Mo or a compound.", "In all 26 whole reactions that were checked against tabulated enthalpies (of metal halides, carbonyls and RuO₄), all four methods put the way from the gaseous precursor to the film too far uphill, by a mean 1.6 to 1.9 eV a molecule (47% to 57% of the mean size). Their spread doesn't show this error, and how it's shared among the steps is unknown.", "A random 75 early fragments were searched again, about three times as hard and from another seed. In rev-vdW-DF2 that found a state over 0.1 eV lower (3% of a mean formation energy) in 6 of them, by at most 0.8 eV. The larger ones among them had had about 50 to 65 starts on PET-MAD, where later ones have 112."], "first_starts_that_became_something_else_on_PET-MAD": {"MoF2* + F*": 22, "MoF* + 2 F*": 10}, "adsorption_energy_eV": {"reaction": "MoF3(g) → MoF3*", "unpaired_electrons_in_the_gas": 3, "rev-vdW-DF2": -3.54, "r²SCAN+rVV10": -3.49, "optB88-vdW": -3.44, "RPBE": -2.38, "range": "1.16 eV, 36% of their mean size (0.10 eV without RPBE)", "signs": "agree"}, "formation_energy_eV": {"reaction": "Mo(solid) + 3 HF(g) → MoF3* + 1.5 H2(g)", "rev-vdW-DF2": -2.03, "r²SCAN+rVV10": -2.35, "optB88-vdW": -2.27, "RPBE": -1.43, "range": "0.92 eV, 46% of their mean size (0.32 eV without RPBE)", "signs": "agree"}, "desorption": {"about": "Whole, by detailed balance with an ideal gas, assuming that every collision sticks with no barrier, on 15 sites a nm². It may react sooner. The adsorbate's atoms vibrate harmonically on a rigid slab, with imaginary modes and those under 50 cm⁻¹ raised to that, which understates the entropy of what is loosely bound.", "°C": [200, 300, 400], "rev-vdW-DF2_zero_point_change_on_adsorbing_eV": 0.04, "free_energy_of_adsorption_at_10_Pa_eV": {"rev-vdW-DF2": [-2.08, -1.79, -1.5], "r²SCAN+rVV10": [-2.03, -1.74, -1.45], "optB88-vdW": [-1.99, -1.7, -1.41], "RPBE": [-0.92, -0.63, -0.35]}, "log10_rate_constant_per_s": {"rev-vdW-DF2": [-18.4, -12.0, -7.5], "r²SCAN+rVV10": [-17.8, -11.5, -7.1], "optB88-vdW": [-17.3, -11.1, -6.8], "RPBE": [-6.0, -1.8, 1.2], "range": [12.4, 10.2, 8.7], "range_without_RPBE": [1.1, 0.9, 0.7]}}, "in_rev-vdW-DF2": {"bonded": "Mo to 2 Mo and 5 Si; F to 1 Si (×2)", "bonds_to_the_slab_Å": {"Mo1–Si(s)": [2.52, 2.52, 2.65, 2.75, 2.78], "Mo1–Mo(s)": [3.31, 3.42], "F2–Si(s)": [1.75], "F4–Si(s)": [1.81]}, "own_bonds_Å": {"Mo1–F2": 2.3, "Mo1–F3": 1.88, "Mo1–F4": 2.15}, "bader_charge_e": -1.23, "bader_charges_e": {"Mo1": 1.01, "F2": -0.82, "F3": -0.59, "F4": -0.83}, "work_function_eV": {"clean": 4.58, "with_it": 5.16}, "d_band_centre_of_the_bonded_atoms_when_clean_eV": -0.28, "largest_move_of_a_slab_atom_Å": 0.26, "wavenumbers_cm-1": "72 115 159 168 178 205 224 234 312 411 467 622", "poses_and_their_eV_above_it_on_the_structures_mesh": [["Mo to 2 Mo and 5 Si; F to 1 Si (×2)", 0.0], ["Mo to 1 Mo and 2 Si; F to 1 Si", 0.15]], "structure_Å": "Mo1 0.00 0.00 1.00; F2 -1.62 -1.58 1.40; F3 -0.03 -0.10 2.88; F4 1.48 1.49 1.48; Si(s) 0.05 0.15 -1.74; Mo(s) -0.69 2.57 -1.15; Mo(s) 2.46 -0.57 -1.14; Si(s) 1.72 1.76 -0.29; Si(s) -1.64 -1.58 -0.35; Si(s) -2.14 0.91 0.04; Si(s) 0.89 -2.15 0.04"}, "run_times": ["a search for a fragment's poses with the learned potential PET-MAD (88 atoms): 305 s on 16 vCPUs (AMD EPYC).", "relaxations with a learned potential, and not DFT (88 atoms): 20 s on one shared H100.", "rev-vdW-DF2 relaxation of a slab, 3 runs (84 to 88 atoms): 23 to 202 s each on 16 vCPUs (AMD EPYC).", "rev-vdW-DF2 single point on a slab, with a search for lower electronic states, 3 runs (84 to 88 atoms): 16 to 257 s each on 16 vCPUs (AMD EPYC).", "r²SCAN+rVV10 single point on a slab, with a search for lower electronic states, 2 runs (84 to 88 atoms): 92 to 122 s each on 16 vCPUs (AMD EPYC).", "optB88-vdW single point on a slab, with a search for lower electronic states, 2 runs (84 to 88 atoms): 29 to 34 s each on 16 vCPUs (AMD EPYC).", "RPBE single point on a slab, with a search for lower electronic states, 2 runs (84 to 88 atoms): 25 to 41 s each on 16 vCPUs (AMD EPYC).", "rev-vdW-DF2 force constants of an adsorbate by finite differences in the DFT code (88 atoms): 215 s on 16 vCPUs (AMD EPYC)."]}